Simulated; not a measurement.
{"material": "amorphous As₄₂Ge₂₃Te₃₅", "family": "selector and phase-change alloys", "design": {"base": "As", "second": "Ge", "second_percent": 23, "third": "Te", "third_percent": 35, "fourth": null, "fourth_percent": 0}, "nominal_atomic_percent": {"As": 42.0, "Ge": 23.0, "Te": 35.0}, "method": "One cell of this glass, which learned potentials quenched from the melt and DFT then relaxed. One cell's values scatter about the glass's. The melts were cooled under a load, which was chosen to bring six trial glasses near their measured densities. So fast a quench leaves more disorder than a real glass has, and the composition may really crystallise or unmix. VASP then calculated the cells in r²SCAN+rVV10 at one k-point, without spin. A cell counts as relaxed if no force is over 0.15 eV/Å. A learned potential proposes how the ions follow a strain or a field, and directions in which it slides are pinned. That can leave one cell's modulus a fifth too high. The moduli are Voigt's averages, an upper bound. Neighbours are counted within 0.4 Å of the sum of their covalent radii but not across four-membered rings, and their means are over the atoms. The mean bond length averages each kind of bond's median. The formation energy is from the elements' crystals and molecules, whose runs had their own cutoff and k-meshes, with no correction. The electrons' responses are plain r²SCAN's. The spectrum is of independent electrons on a finer mesh, with the empty bands raised by HSE06's shift. Tauc's line is fitted where α is 100,000 to 400,000 per cm. The index is at 1550 nm, from that spectrum alone. The index leaves out the defects' absorption, below the Tauc gap or under 0.25 eV in r²SCAN. A nearly gapless cell's index can be a fifth from the others'.", "check_against_measurements": {"summary": "Against measurements on chalcogenide films and glasses, this method's mean error, and its root-mean-square error in a change, were: density 3% low and 4% (32 cases, and 1 with no value); Young's modulus 14% low and 20% (32 cases); index 7% high and 11% (18 cases); dielectric constant κ 4% high and 24% (8 cases, and 2 with no value); Tauc gap 22% low and 29% (27 cases). Over amorphous materials of all sorts, they were 1% high and 2% for 50 bond lengths, and 1% high and 13% for 53 coordination numbers. Between like materials the Tauc gap did no better than predicting no change. There were too few cases to judge dielectric constant κ. No formation energy or thermal conductivity was compared.", "properties": {"density": {"bar": "met", "least_change_taken_as_resolved": "10%"}, "Young's modulus": {"bar": "missed, with an error in a change of 20%, against a bar of 13% and 44% for predicting no change", "least_change_taken_as_resolved": "22%"}, "refractive index": {"bar": "missed, with an error in a change of 11%, against a bar of 3.5% and 22% for predicting no change", "least_change_taken_as_resolved": "13%"}, "mean bond length": {"bar": "missed, with an error in a change of 2.7% among films, against a bar of 2% and 22% for predicting no change", "least_change_taken_as_resolved": "4%"}, "mean coordination number": {"bar": "missed, with an error in a change of 13% (15% among films), against a bar of 10% and 69% for predicting no change", "least_change_taken_as_resolved": "17%"}}, "failed": {"Tauc gap, between like materials": "an error in a change of 29%, against a bar of 9% and 24% for predicting no change"}}, "atoms_in_the_cell": {"As": 42, "Ge": 23, "Te": 35}, "density_g_per_cm3": 5.138, "youngs_modulus_gpa": 26.279, "mean_coordination": 2.88, "mean_bond_length_angstrom": 2.564, "formation_energy_ev_per_atom": 0.074, "static_dielectric_constant": 16.567, "refractive_index": 4.045, "tauc_gap_ev": 0.684, "bulk_modulus_gpa": 20.582, "shear_modulus_gpa": 10.208, "electronic_dielectric_constant": 13.218, "hse06_gap_between_levels_at_gamma_ev": 0.744, "failures": [], "structure_from_the_learned_potential": {"cubic_cell_side_angstrom": 14.406, "positions_angstrom": {"As": [[13.468, 12.769, 3.717], [11.83, 12.665, 0.083], [1.974, 5.293, 4.548], [8.252, 3.884, 13.256], [14.382, 1.91, 4.234], [13.402, 11.423, 12.964], [1.11, 6.691, 6.375], [12.004, 2.162, 7.97], [5.973, 4.209, 12.442], [11.123, 11.289, 6.718], [12.159, 11.715, 10.805], [3.345, 6.553, 7.502], [8.608, 11.891, 9.582], [7.343, 7.633, 13.422], [6.749, 5.453, 0.039], [0.212, 2.998, 11.183], [11.414, 4.387, 11.315], [0.34, 8.154, 9.521], [0.753, 11.093, 7.384], [8.176, 1.483, 9.414], [0.806, 10.569, 9.811], [9.875, 10.175, 4.856], [9.732, 7.061, 13.34], [4.252, 9.097, 0.361], [14.265, 4.677, 7.219], [11.975, 11.424, 2.276], [11.569, 13.252, 5.258], [9.96, 12.752, 11.519], [4.461, 1.676, 10.364], [10.66, 1.434, 3.188], [4.126, 9.766, 2.716], [10.6, 8.762, 11.801], [14.382, 5.74, 3.188], [10.006, 12.302, 3.523], [12.412, 6.109, 8.025], [7.312, 8.718, 1.286], [11.015, 3.872, 2.876], [9.186, 5.419, 11.603], [10.803, 1.984, 11.595], [5.169, 13.836, 11.153], [9.33, 5.009, 5.562], [13.056, 3.992, 4.316]], "Ge": [[5.71, 1.102, 3.866], [6.726, 8.229, 9.255], [13.584, 13.634, 10.117], [12.834, 1.576, 10.225], [6.696, 2.293, 7.624], [2.787, 7.875, 9.517], [4.653, 0.84, 0.159], [12.677, 9.082, 13.049], [1.056, 8.54, 1.038], [7.628, 6.614, 4.716], [11.414, 1.847, 13.986], [3.683, 6.955, 3.637], [6.238, 6.206, 10.896], [4.151, 12.264, 2.622], [6.964, 13.727, 9.453], [8.932, 5.339, 7.963], [9.26, 10.642, 12.593], [4.56, 1.164, 8.003], [3.345, 0.955, 4.593], [11.005, 4.262, 8.864], [2.15, 1.46, 11.247], [6.795, 8.241, 6.537], [12.948, 0.579, 2.831]], "Te": [[9.492, 0.756, 0.973], [3.434, 10.397, 9.621], [2.071, 2.196, 2.681], [5.607, 5.102, 4.144], [12.906, 8.015, 1.006], [8.631, 10.937, 0.685], [14.201, 13.535, 7.591], [11.67, 4.28, 0.379], [4.168, 8.561, 6.029], [5.463, 13.224, 7.362], [11.342, 6.729, 5.68], [7.399, 10.618, 5.625], [9.059, 7.204, 2.573], [13.587, 0.367, 0.236], [2.676, 2.262, 6.71], [7.031, 10.4, 11.173], [6.722, 0.25, 13.067], [5.519, 2.7, 1.807], [3.702, 6.564, 11.549], [7.729, 1.987, 5.249], [0.685, 4.548, 0.985], [6.555, 13.264, 2.902], [1.373, 13.419, 11.533], [3.067, 13.167, 0.42], [2.824, 12.848, 4.822], [6.362, 4.883, 8.293], [14.259, 7.319, 11.949], [10.072, 0.372, 7.979], [13.154, 9.704, 6.338], [2.107, 10.182, 13.734], [1.269, 4.66, 9.444], [9.313, 7.805, 8.771], [1.557, 9.646, 3.33], [2.919, 2.501, 13.496], [2.838, 6.595, 0.767]]}}, "structure_relaxed_by_dft": {"cubic_cell_side_angstrom": 14.423, "positions_angstrom": {"As": [[13.548, 12.721, 3.723], [11.866, 12.636, 0.072], [1.928, 5.281, 4.54], [8.136, 3.882, 13.31], [14.357, 1.972, 4.326], [13.458, 11.398, 12.966], [1.072, 6.781, 6.297], [12.049, 2.177, 7.95], [5.872, 4.306, 12.469], [11.223, 11.333, 6.71], [12.228, 11.746, 10.814], [3.297, 6.643, 7.446], [8.705, 11.89, 9.637], [7.322, 7.703, 13.487], [6.702, 5.506, 0.07], [0.278, 3.013, 11.177], [11.33, 4.424, 11.253], [0.19, 8.167, 9.473], [0.775, 11.06, 7.394], [8.231, 1.518, 9.386], [0.696, 10.569, 9.822], [9.947, 10.239, 4.849], [9.688, 7.02, 13.322], [4.319, 9.131, 0.387], [14.217, 4.76, 7.154], [11.99, 11.414, 2.293], [11.677, 13.324, 5.261], [10.052, 12.779, 11.599], [4.551, 1.689, 10.364], [10.668, 1.409, 3.178], [4.191, 9.754, 2.758], [10.572, 8.813, 11.884], [14.328, 5.762, 3.195], [10.064, 12.41, 3.533], [12.372, 6.143, 8.052], [7.388, 8.688, 1.358], [10.974, 3.851, 2.901], [9.046, 5.413, 11.57], [10.837, 2.003, 11.566], [5.237, 13.829, 11.14], [9.38, 5.017, 5.546], [12.983, 4.024, 4.379]], "Ge": [[5.688, 1.116, 3.895], [6.775, 8.287, 9.252], [13.659, 13.673, 10.142], [12.89, 1.605, 10.21], [6.696, 2.239, 7.581], [2.666, 7.932, 9.457], [4.754, 0.838, 0.201], [12.662, 9.078, 13.103], [1.126, 8.463, 0.989], [7.632, 6.602, 4.688], [11.46, 1.868, 13.959], [3.632, 6.97, 3.6], [6.12, 6.129, 10.701], [4.154, 12.244, 2.65], [7.058, 13.741, 9.457], [8.864, 5.322, 7.922], [9.269, 10.704, 12.722], [4.574, 1.075, 8.007], [3.292, 0.94, 4.597], [10.948, 4.247, 8.807], [2.236, 1.471, 11.261], [6.829, 8.166, 6.564], [12.993, 0.559, 2.891]], "Te": [[9.534, 0.768, 0.948], [3.352, 10.435, 9.65], [2.004, 2.279, 2.724], [5.593, 5.104, 4.1], [12.941, 8.087, 1.063], [8.649, 10.948, 0.816], [14.249, 13.519, 7.586], [11.629, 4.271, 0.398], [4.243, 8.65, 6.049], [5.518, 13.148, 7.391], [11.286, 6.84, 5.696], [7.492, 10.601, 5.724], [9.125, 7.137, 2.565], [13.579, 0.319, 0.26], [2.656, 2.224, 6.781], [7.087, 10.501, 11.253], [6.777, 0.07, 13.113], [5.559, 2.749, 1.835], [3.618, 6.555, 11.435], [7.766, 1.979, 5.229], [0.653, 4.657, 0.932], [6.546, 13.273, 2.942], [1.399, 13.487, 11.634], [3.051, 13.31, 0.541], [2.842, 12.814, 4.874], [6.275, 4.834, 8.179], [14.183, 7.313, 11.915], [10.126, 0.387, 7.979], [13.213, 9.735, 6.206], [2.179, 10.121, 13.72], [1.257, 4.64, 9.374], [9.356, 7.693, 8.981], [1.617, 9.595, 3.305], [2.969, 2.482, 13.538], [2.929, 6.481, 0.779]]}}, "run_times": ["melt and quench on a learned NEP in LAMMPS, and an anneal on PET-MAD-S 1.6, 6 runs (100 atoms): 1,188 to 1,292 s each on 4 vCPUs (AMD EPYC).", "r²SCAN+rVV10 relaxation in VASP, 6 runs (100 atoms): 421 to 1,160 s each on 16 vCPUs (AMD EPYC, Intel Xeon).", "r²SCAN response to a field in VASP, 3 runs (100 atoms): 1,868 to 2,933 s each on 16 vCPUs (AMD EPYC).", "r²SCAN+rVV10 force constants in VASP, 3 runs (100 atoms): 409 to 647 s each on 16 vCPUs (AMD EPYC).", "r²SCAN+rVV10 elastic constants in VASP, 6 runs (100 atoms): 567 to 1,071 s each on 16 vCPUs (AMD EPYC, Intel Xeon).", "HSE06 levels in VASP, 4 runs (100 atoms): 185 to 255 s each on 16 vCPUs (AMD EPYC).", "r²SCAN optical spectrum in VASP, 4 runs (100 atoms): 339 to 591 s each on 16 vCPUs (AMD EPYC, Intel Xeon).", "r²SCAN response to a field in VASP, with no result: 65 s on 16 vCPUs (Intel Xeon)."]}